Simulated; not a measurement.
{"formula": "Sr3MgIr8", "space_group": "R3m", "property": "band gap", "method": {"name": "HSE06, without phonons or spin–orbit coupling", "program": "dft", "known_error": "In our tests HSE06 closed several narrow gaps, of up to 0.3 eV, and an optical one of 0.75 eV. A zero can also be false where the real crystal has a lower symmetry."}, "caution": "The crystal's structure or ground state is in some doubt; see the notes after the results.", "values": {"band_gap_eV": 0.0, "band_gap_with_spin_orbit_eV": null}, "structure": {"cell": {"a": 5.414, "c": 26.066}, "sites": [["Sr", "3a", 0, 0, 0], ["Sr", "3a", 0, 0, 0.1255], ["Sr", "3a", 0, 0, 0.4998], ["Mg", "3a", 0, 0, 0.6245], ["Ir", "3a", 0, 0, 0.3116], ["Ir", "3a", 0, 0, 0.8117], ["Ir", "9b", 0.1624, 0.8376, 0.8987], ["Ir", "9b", 0.1714, 0.8286, 0.3916]], "relaxed_in": "r²SCAN", "starting_structure": "a calculated one from the Alexandria database"}, "ground_state": {"method": "r²SCAN", "program": "dft", "energy_above_hull_meV_per_atom": 89, "band_gap_eV": 0.0, "band_gap_with_spin_orbit_eV": 0.0, "magnetic_order": "none"}, "notes_on_the_results": {"notes": ["HSE06 with spin–orbit coupling wasn't run, since so plain a metal would have no gap with it either.", "The remaining notes are on the crystal's structure and ground state.", "Spin–orbit coupling takes the ground state's density of states at the Fermi level from 0.74 to 0.97 per eV per atom. So large a change may come from a sharp peak, and is then unreliable."]}, "run_times": {"this_property": ["HSE06 single point with band energies (12 atoms, 64 k-points, bands at 5 k-points): 43 s on 16 vCPUs (AMD EPYC)."]}}